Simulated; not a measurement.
{"formula": "SrMg9Al3", "space_group": "C2/m", "property": "optical response and colour of a metal", "method": {"name": "r²SCAN", "program": "dft", "known_error": "In our tests on 21 metals, its reflectance near 633 nm missed the measured one by 4 percentage points in the median, but by 19 to 28 in copper, TiN and AuAl₂, and in an earlier test by 38 in VN."}, "notes": ["The spectrum is that of independent particles, without local fields or spin–orbit coupling. The free electrons' damping isn't calculated, but taken as 0.1 eV. The transitions between bands are smeared by 0.1 eV, and their lifetimes, which would smooth peaks and dips, are left out.", "A reflectance is a flat surface's at normal incidence, and the colour is that of its mirror reflection in daylight. They and ε are means over polarisations. The film is free-standing and has that mean ε, and the sunlight is AM1.5G. The sphere is far smaller than the wavelength, and a value for a range is a mean over photon energy.", "The lowest plasmon is taken as the first energy at which ε₁ rises through zero with an ε₂ under 2, or under 5 if that zero is sharp. The strongest peak of energy loss can lie far higher. Over 8 eV ε₁ often grazes zero, so the plasmon can be many eV wide, and another zero could have counted. Its energy hasn't been tested against measurement."], "structure": {"cell": {"a": 5.739, "b": 14.306, "c": 7.709, "beta": 111.85}, "sites": [["Sr", "2a", 0, 0, 0], ["Mg", "2c", 0, 0, 0.5], ["Mg", "8j", 0.1044, 0.3893, 0.2154], ["Mg", "8j", 0.1767, 0.1784, 0.3496], ["Al", "2d", 0, 0.5, 0.5], ["Al", "4e", 0.25, 0.25, 0]], "relaxed_in": "r²SCAN", "starting_structure": "a calculated one from the Alexandria database"}, "values": {"unscreened_plasma_energy_of_free_electrons_eV": 4.71, "least_unscreened_plasma_energy_over_polarisations_eV": 4.06, "polarisation_of_plasmon_and_onset": "in the direction in which the crystal conducts best", "lowest_plasmon_eV": 11.53, "interband_onset_eV": null, "reflectance_percent": {"450 nm": 80, "550 nm": 80, "633 nm": 80, "650 nm": 80}, "permittivity_at_633_nm": {"ε1": -26, "ε2": 21}, "interband_ε2": {"0.5 eV": 123, "0.75 eV": 94, "1 eV": 67, "1.25 eV": 51, "1.5 eV": 40, "2 eV": 20, "3 eV": 6.3, "5 eV": 1.5}, "plasmonic_quality_−ε1/ε2_at_633_nm": 1.2, "colour_CIELAB": {"L*": 92, "a*": 0, "b*": 0, "C*": 0}, "sunlight_absorbed_by_an_opaque_piece_percent": 20, "daylight_through_a_10_nm_film_percent": 18, "width_of_hyperbolic_range_eV": 0.0, "absorption_of_a_small_sphere_in_water_um2_per_um3": {"400 to 700 nm": 8.7, "700 to 1350 nm": 2.2}, "mean_interband_ε2_from_800_to_2500_nm": 72}, "ground_state": {"method": "r²SCAN", "program": "dft", "energy_above_hull_meV_per_atom": 20, "magnetic_order": "none"}, "notes_on_the_results": {"notes": ["The free electrons' plasma energy is 4.71 eV (5.6 along a, 4.3 perpendicular to the ab plane and 4.1 along b). The plasmon is given for light polarised in the direction in which the crystal conducts best. With the transitions between bands, the lowest plasmon lies at 11.53 eV, where that polarisation's ε₁ rises through zero and ε₂, with the free electrons' part, is 0.08.", "For light polarised in the direction in which the crystal conducts best, the ε₂ of the transitions between bands is already over 1 at 0.3 eV, the lowest energy that is looked at, so no onset is given. A clear window, in which it stays under 1 just above the plasmon, is looked for only where the plasmon lies under 5 eV.", "At 633 nm, depending on the polarisation, the reflectance runs from 78 to 84%, a contrast of 6 points.", "The absorption of a small sphere of it in water has no strong, clear peak between 0.5 and 5 eV, but rises to 256 μm² per μm³ by 5 eV. The sphere's plasmon needs ε₁ near −3.5 and a small ε₂."]}, "run_times": {"this_property": ["r²SCAN single point with independent-particle optics (13 atoms, 240 k-points, 144 bands, k·p interpolation between the k-points): 75 s on 16 vCPUs (Intel Xeon)."]}}